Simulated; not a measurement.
{"formula": "IrAl3", "space_group": "P4_2/mnm", "property": "Bader charges", "method": {"name": "r²SCAN, with Bader's analysis of the density", "program": "our DFT code", "known_error": "In our tests on over 100 crystals, our DFT code's and VASP's mean charges of an element differed by 0.01 e in the median, and by about 0.3 e at most, in perchlorates, where our DFT code's match a calculation with all the electrons."}, "notes": ["Sites are numbered by element in the order of the structure's list, and are given only where an element's atoms differ by 0.05 e or more.", "A Bader charge is not an oxidation state: in a salt it's usually smaller, and in an alloy it also counts how the atoms share the space.", "Our own script averages the atoms' charges, and gives any maximum of the density on a bond between two like atoms of a non-metal or metalloid to those atoms.", "Electrons between the atoms, as in an electride, count as an atom's unless the density has a maximum there.", "The values leave out spin–orbit coupling."], "caution": "The crystal's structure or ground state is in some doubt; see the notes after the results.", "values": {"mean_charges_e": {"Ir": -5.1, "Al": 1.7}, "charges_of_unlike_sites_e": {"Al1": 1.61, "Al2": 1.75}, "mean_basin_volumes_Å3": {"Ir": 41.0, "Al": 9.2}}, "structure": {"cell": {"a": 6.562, "c": 6.366}, "sites": [["Ir", "4f", 0.1546, 0.1546, 0], ["Al", "4c", 0, 0.5, 0], ["Al", "8j", 0.3597, 0.3597, 0.2376]], "relaxed_in": "r²SCAN", "starting_structure": "a guess, made by putting other elements into a known structure and scaling its cell"}, "ground_state": {"method": "r²SCAN", "program": "our DFT code", "energy_above_hull_meV_per_atom": 133, "magnetic_order": "none"}, "notes_on_the_results": {"notes": ["The remaining notes are on the crystal's structure and ground state.", "The crystal lies 133 meV per atom above another structure of this formula, one from the Materials Project in space group P6_3/mmc."]}, "run_times": {"this_property": ["Our DFT code, r²SCAN single point with Bader charges (16 atoms, 320 k-points): 91 s on 4 vCPUs (Intel Xeon)."]}}